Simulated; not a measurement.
{"formula": "BaLaRuIn2", "space_group": "P4/mmm", "property": "Mössbauer parameters", "of": {"nucleus": "99Ru"}, "method": {"name": "r²SCAN", "program": "dft", "known_error": "In our tests its isomer shifts missed 11 measured ones by 0.06 mm/s on average, of a range of 1.9."}, "notes": ["The parameters are for atoms at rest. Velocities are for the γ ray of 89.4 keV. The coupling is eQVzz, for the excited level's tabulated quadrupole moment Q of +231 mb (Stone, IAEA, INDC(NDS)-0833, 2021).", "The isomer shift is against Ru metal, from the density at the nucleus by a straight line that is fitted to the measured shifts of 11 sites. Four of those are complex ions, which we calculated in salts of our own choice. We haven't compared this nucleus's calculated couplings with measured ones.", "Spin–orbit coupling is left out, which can move the gradients at and beside In. In our tests it moved some heavy elements' by next to nothing, and Bi's in Bi₂Se₃ by over half."], "structure": {"cell": {"a": 5.409, "c": 5.171}, "sites": [["Ba", "1a", 0, 0, 0], ["La", "1c", 0.5, 0.5, 0], ["Ru", "1d", 0.5, 0.5, 0.5], ["In", "2e", 0, 0.5, 0.5]], "relaxed_in": "r²SCAN", "starting_structure": "a calculated one from the Alexandria database"}, "values": {"sites": {"Ru": {"isomer_shift_mm_per_s": -0.41, "quadrupole_coupling_mm_per_s": 0.93, "Vzz_1e21_V_per_m2": 12.0, "asymmetry": 0, "Vzz_axis": "along c (towards a neighbouring La)"}}}, "ground_state": {"method": "r²SCAN", "program": "dft", "energy_above_hull_meV_per_atom": 79, "magnetic_order": "none"}, "notes_on_the_results": {"notes": ["By Löwdin's projections, Ru's d orbitals hold 7.51 electrons, and dxy + dx²−y² − (dxz + dyz)/2 − dz² is −0.15, with z along the axis of Vzz. These counts move charge from anions to cations, so they compare only between sites with like neighbours, and to about 0.03 electron. A positive imbalance makes Vzz more positive, but uneven p orbitals, which aren't counted, often outweigh it."]}, "run_times": {"this_property": ["r²SCAN single point with electric field gradients, 2 runs (5 atoms): 21 s (1,200 k-points) and 32 s (2,560 k-points) on 4 vCPUs (AMD EPYC).", "r²SCAN single point (5 atoms, 588 k-points): 17 s on 4 vCPUs (AMD EPYC).", "Together these used 4.7 vCPU-minutes."]}}